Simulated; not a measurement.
{"formula": "La5RuIn", "space_group": "P4/mmm", "property": "optical response and colour of a metal", "method": {"name": "r²SCAN", "program": "dft", "known_error": "In our tests on 21 metals, its reflectance near 633 nm missed the measured one by 4 percentage points in the median, but by 19 to 28 in copper, TiN and AuAl₂, and in an earlier test by 38 in VN."}, "notes": ["The spectrum is that of independent particles, without local fields or spin–orbit coupling. The free electrons' damping isn't calculated, but taken as 0.1 eV. The transitions between bands are smeared by 0.1 eV, and their lifetimes, which would smooth peaks and dips, are left out.", "A reflectance is a flat surface's at normal incidence, and the colour is that of its mirror reflection in daylight. They and ε are means over polarisations. The film is free-standing and has that mean ε, and the sunlight is AM1.5G. The sphere is far smaller than the wavelength, and a value for a range is a mean over photon energy.", "r²SCAN misplaces the f levels of La, so the transitions from or to them are unreliable.", "The lowest plasmon is taken as the first energy at which ε₁ rises through zero with an ε₂ under 2, or under 5 if that zero is sharp. The strongest peak of energy loss can lie far higher. Over 8 eV ε₁ often grazes zero, so the plasmon can be many eV wide, and another zero could have counted. Its energy hasn't been tested against measurement."], "structure": {"cell": {"a": 5.077, "c": 8.353}, "sites": [["La", "1a", 0, 0, 0], ["La", "4i", 0, 0.5, 0.3031], ["Ru", "1b", 0, 0, 0.5], ["In", "1c", 0.5, 0.5, 0]], "relaxed_in": "r²SCAN", "starting_structure": "a calculated one from the Alexandria database"}, "values": {"unscreened_plasma_energy_of_free_electrons_eV": 3.4, "least_unscreened_plasma_energy_over_polarisations_eV": 3.22, "polarisation_of_plasmon_and_onset": "none, as they are those of the mean ε", "lowest_plasmon_eV": 10.1, "interband_onset_eV": null, "reflectance_percent": {"450 nm": 55, "550 nm": 56, "633 nm": 59, "650 nm": 59}, "permittivity_at_633_nm": {"ε1": -4.3, "ε2": 21}, "interband_ε2": {"0.5 eV": 85, "0.75 eV": 50, "1 eV": 38, "1.25 eV": 36, "1.5 eV": 28, "2 eV": 20, "3 eV": 14, "5 eV": 5.5}, "plasmonic_quality_−ε1/ε2_at_633_nm": 0.21, "colour_CIELAB": {"L*": 80, "a*": 1, "b*": 1, "C*": 2}, "sunlight_absorbed_by_an_opaque_piece_percent": 38, "daylight_through_a_10_nm_film_percent": 23, "width_of_hyperbolic_range_eV": 0.0, "absorption_of_a_small_sphere_in_water_um2_per_um3": {"400 to 700 nm": 16, "700 to 1350 nm": 4.7}, "mean_interband_ε2_from_800_to_2500_nm": 45}, "ground_state": {"method": "r²SCAN", "program": "dft", "energy_above_hull_meV_per_atom": 78, "magnetic_order": "none"}, "notes_on_the_results": {"notes": ["The free electrons' plasma energy is 3.40 eV (3.5 across c and 3.2 along c). With the transitions between bands, the lowest plasmon lies at 10.10 eV, where the mean ε₁ rises through zero and ε₂, with the free electrons' part, is 0.48.", "The mean ε₂ of the transitions between bands is already over 1 at 0.3 eV, the lowest energy that is looked at, so no onset is given. A clear window, in which it stays under 1 just above the plasmon, is looked for only where the plasmon lies under 5 eV.", "The absorption of a small sphere of it in water has no strong, clear peak between 0.5 and 5 eV, but rises to 95 μm² per μm³ by 5 eV. The sphere's plasmon needs ε₁ near −3.5 and a small ε₂.", "From 0.43 eV to 0.48 eV, ε₁ is negative for one polarisation and positive for another. But to count as hyperbolic it has to be larger in size than ε₂ in both, and no such range is 0.05 eV wide. Within that stretch it comes nearest at 0.44 eV, where ε is −40 + 95i across c and 1.9 + 109i along c."]}, "run_times": {"this_property": ["r²SCAN single point with independent-particle optics (7 atoms, 294 k-points, 147-point k-mesh for the optics, 167 bands, k·p interpolation between the k-points): 82 s on 4 vCPUs (AMD EPYC)."]}}